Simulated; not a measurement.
{"formula": "Eu3MgTa2O9", "space_group": "P-3m1", "property": "electric field gradients and quadrupole couplings", "method": {"name": "r²SCAN", "program": "dft", "known_error": "In our tests on 74 crystals, none a known magnet or with a U, 83 quadrupole couplings lay typically 10% from the measured ones, but small ones can be far off, and in four salts with nearly degenerate d orbitals Fe's Mössbauer splittings were mostly 1.6 to 3 times too large."}, "notes": ["The gradients are for atoms at rest. Vzz is the tensor's principal value of largest size. A coupling is the size of eQVzz/h, for the isotope's tabulated quadrupole moment Q (Stone, IAEA, INDC(NDS)-0833, 2021). A site's number counts its element's sites in the structure's order.", "Spin–orbit coupling is left out, which can move the gradients at and beside Eu and Ta. In our tests it moved some heavy elements' by next to nothing, and Bi's in Bi₂Se₃ by over half.", "We haven't compared a gradient at Eu with measurement, so the known error doesn't cover it.", "The gradients are those of the magnetic state, whose order, uneven filling of the orbitals or slight distortion can give a site a gradient or an asymmetry that the structure's symmetry forbids. Where it makes a site's atoms differ, the largest is given. An NQR line leaves out the hyperfine field of that order, which would split it.", "The remaining notes are on the crystal's structure and ground state.", "r²SCAN can make the volume of a compound of divalent Eu 5% too small.", "r²SCAN puts europium's filled 4f states too high, so the real gap may be much wider than r²SCAN's.", "With spin–orbit coupling a gap in r²SCAN is usually too narrow, so it needn't be nearer the real one than the gap without.", "r²SCAN can choose the wrong magnetic order, or give one to a crystal that really has none."], "caution": "The crystal's structure or ground state is in some doubt; see the notes after the results.", "structure": {"cell": {"a": 5.643, "c": 6.938}, "sites": [["Eu", "1a", 0, 0, 0], ["Eu", "2d", "1/3", "2/3", 0.3408], ["Mg", "1b", 0, 0, 0.5], ["Ta", "2d", "1/3", "2/3", 0.8218], ["O", "3e", 0.5, 0, 0], ["O", "6i", 0.1687, 0.8313, 0.671]], "relaxed_in": "r²SCAN", "starting_structure": "a calculated one from the Open Quantum Materials Database"}, "values": {"sites": {"Eu1": {"Vzz_1e21_V_per_m2": -3.15, "asymmetry": 0.0, "isotope": "151Eu", "quadrupole_coupling_size_MHz": 68.7, "highest_NQR_line_MHz": 20.6}, "Eu2": {"Vzz_1e21_V_per_m2": 2.02, "asymmetry": 0.0, "isotope": "151Eu", "quadrupole_coupling_size_MHz": 44.1, "highest_NQR_line_MHz": 13.2}, "Mg": {"Vzz_1e21_V_per_m2": -0.129, "asymmetry": 0.0, "Vzz_axis": "along c", "isotope": "25Mg", "quadrupole_coupling_size_MHz": 0.619, "highest_NQR_line_MHz": 0.186}, "Ta": {"Vzz_1e21_V_per_m2": 2.26, "asymmetry": 0.0, "isotope": "181Ta", "quadrupole_coupling_size_MHz": 173, "highest_NQR_line_MHz": 37.1}, "O1": {"Vzz_1e21_V_per_m2": 0.86, "asymmetry": 0.32, "isotope": "17O", "quadrupole_coupling_size_MHz": 0.532, "highest_NQR_line_MHz": 0.157}, "O2": {"Vzz_1e21_V_per_m2": -1.53, "asymmetry": 0.13, "isotope": "17O", "quadrupole_coupling_size_MHz": 0.947, "highest_NQR_line_MHz": 0.283}}}, "ground_state": {"method": "r²SCAN", "program": "dft", "energy_above_hull_meV_per_atom": 4, "magnetic_order": "ferromagnetic"}, "notes_on_the_results": {"notes": ["The remaining notes are on the crystal's structure and ground state.", "Going by its formulas, the lowest mixture of competing phases holds more trivalent Eu than the crystal does. r²SCAN binds that ion too weakly, and so puts the crystal too low against that mixture."]}, "run_times": {"this_property": ["r²SCAN single point with electric field gradients (15 atoms, 288 k-points, spin-polarised): 10 s on 16 vCPUs (AMD EPYC)."]}}